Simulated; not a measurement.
{"formula": "Ag3InTiSe4", "space_group": "P-43m", "property": "electronic permittivity and Born charges", "method": {"name": "HSE06 perturbation theory, with the ions held, on the structure from r²SCAN+rVV10", "program": "dft", "known_error": "In our tests of HSE06 on 19 crystals without moments, the electronic permittivity was typically 2% from the measured one, and at worst 35% too low."}, "notes": ["The indices and the reflectance, at normal incidence, hold well below the gap and above the vibrations, and the polarisability is by Clausius and Mossotti's relation.", "Tensors have x along a and y in the plane of a and b, and a Born tensor is that of the atom at its site's listed position, with a row for each direction of the field.", "The structure's stability wasn't tested in HSE06.", "The remaining notes are on the crystal's structure and ground state.", "r²SCAN+rVV10 puts Cu's and Ag's filled d levels too high, so such a compound's gap is typically 0.6 to 1.1 eV too narrow, and can close."], "caution": "Some of these results are doubtful; see the notes after them.", "structure": {"cell": {"a": 6.29}, "sites": [["Ag", "3c", 0, 0.5, 0.5], ["In", "1a", 0, 0, 0], ["Ti", "1b", 0.5, 0.5, 0.5], ["Se", "4e", 0.2763, 0.2763, 0.2763]], "relaxed_in": "r²SCAN+rVV10", "starting_structure": "a calculated one from the Open Quantum Materials Database"}, "values": {"electronic_permittivity": 6.88, "refractive_index": 2.62, "principal_refractive_indices": [2.624, 2.624, 2.624], "birefringence": 0.0, "reflectance_below_the_gap": 0.201, "electronic_polarisability_Å3_per_formula_unit": 39.3, "electronic_permittivity_tensor": [[6.88, 0, 0], [0, 6.88, 0], [0, 0, 6.88]], "born_charges_e": [{"site": "Ag", "mean": 0.6, "tensor": [[0.7, 0, 0], [0, 0.55, 0], [0, 0, 0.55]]}, {"site": "In", "mean": 2.41}, {"site": "Ti", "mean": 2.26}, {"site": "Se", "mean": -1.62, "tensor": [[-1.62, -1.01, -1.01], [-1.01, -1.62, -1.01], [-1.01, -1.01, -1.62]]}]}, "ground_state": {"method": "r²SCAN+rVV10", "program": "dft", "energy_above_hull_meV_per_atom": 162, "magnetic_order": "none"}, "notes_on_the_results": {"notes": ["Where the gap without exact exchange is narrow or closed, as it is here, HSE06's electronic permittivity can be far off."]}, "run_times": {"this_property": ["HSE06 single point (9 atoms, 3×3×3 k-mesh): 26 s on 16 vCPUs (Intel Xeon).", "HSE06 DFPT permittivity and Born charges with their ground state (9 atoms, 3×3×3 k-mesh, further k-points of its own for the field's response): 66 s on 16 vCPUs (Intel Xeon).", "Together these used 25 vCPU-minutes."]}}